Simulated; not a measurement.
{"title": "Diffusion of Pt through NbC, by C vacancies", "series": ["Guests in NbC, on the C site", "Pt in conducting carbides, on a non-metal's site"], "method": "Plane-wave PAW DFT in our DFT code, in a neutral periodic cell of the ideal crystal, of fixed size, at 0 K, with no zero-point energy or spin–orbit coupling. The learned potential PET-OMat-S 1.0 proposed starting structures, and gives none of the values. r²SCAN relaxed them with quicker settings: a 2×2×2 k-mesh, a smearing of 0.2 eV, coarser grids, larger cores for a host's late metals, and plane waves that fade out around 390 eV. r²SCAN's energies are single points at those structures, on a 5×5×5 mesh (interpolated from a coarser one) with that cutoff at 570 eV and a search for lower electronic and magnetic states, and are extrapolated from a smearing of 0.1 eV to none. PBEsol, RPBE and optB86b-vdW gave single points on the coarse mesh, with spin only where r²SCAN has moments and with those structures stretched to each one's own lattice, and take r²SCAN's correction for the mesh.", "search": "The potential found 9 forms and tried 60 paths between them. r²SCAN then made 10 relaxations, screened the saddles that could matter by single points, and made 3 climbing-image elastic bands, from bent starts. No saddle's vibrations were calculated. The search allows one vacancy, within 5.8 Å of the guest, and at most one host atom on a wrong site, so it leaves out clusters of vacancies. This is diffusion through the perfect lattice, while in a real film grain boundaries are often much faster.", "definitions": "The migration barrier is the highest saddle of the lowest path found on which the guest can travel without end, over the defect's lowest form. The pair has to travel as a whole, so the vacancy must also get round the guest, or leave it and come back. A binding energy is positive where the two attract. The activation energies are the highest saddle over the lone guest on its site, with and without the cost of making the vacancy, and hold at low temperature while few guests are paired. But where a vacancy costs less than the binding energy, most guests on these sites are paired in equilibrium, so the one with equilibrium vacancies counts from the pair, and equals the migration barrier. Clusters aren't allowed for. A guest that prefers another sort of site has to pay that difference too. A removed host atom goes to a reservoir at either of two limits. Each is where the host meets that pure element (body-centred cubic Nb; diamond) or, if that comes first, where the other element's vacancies cost nothing. Each method has its own limits, which are named as in r²SCAN. These are outer bounds, which ignore antisites, the host's other compounds and any that the guest would form. A relaxation volume is by how much the defect would swell a free crystal, and directions are on the conventional cell's three axes.", "known_errors": "Against measurements, the main method's activation energies with equilibrium vacancies, taken at a pure element's chemical potential or midway between the two and not at these records' narrower limits, were 51% off on average (2.25 eV, and at worst 101% too high, for Mo in MoSi₂) for 10 cases in TiC, ZrC, NbC, NiAl, MoSi₂, TiSi₂, CoSi₂ and TiN, and 9 were too high. That misses our mark for the values. The other functionals erred alike. The cell's size and the search's limits explain a part. The rest, which wasn't tested, is probably that real samples are off stoichiometry, and diffuse by clusters of defects or along boundaries. So diffusion in a real film may be many decades faster. The barrier wasn't checked apart from the other terms. In tests, a final mesh 1.6 times as dense moved 9 barriers by 0.01 eV on average (0.4% of their size, and 0.03 eV at most), and 21 vacancies' formation energies by 0.03 eV on average (1.4% of their size, and 0.13 eV at most). Cells of twice the size moved 14 barriers by 0.09 eV on average (3.0% of their size, and 0.39 eV at most), and 12 vacancies' formation energies by 0.07 eV on average (2.3% of their size, and 0.29 eV at most). VASP in our DFT code's place moved 7 barriers by 0.01 eV on average (0.3% of their size, and 0.02 eV at most), and 4 vacancies' formation energies by 0.01 eV on average (0.3% of their size, and 0.02 eV at most). The search can miss a lower path or form. Of 53 routes that a test searched again, twice as hard and with other potentials, 4 ended with a saddle or a resting form over 0.1 eV lower, and 2 with one that much higher, by up to 23% of the barrier. Binding energies are less sure in proportion. The denser mesh moved 7 of them by 0.03 eV on average (9% of their size, and 0.06 eV at most), and the larger cells moved 10 by 0.04 eV (10%, and 0.14 eV at most).", "host": {"name": "NbC", "structure": "rock salt", "space_group": "Fm-3m (225)", "r²SCAN lattice constants, Å": [4.482, 4.482, 4.482], "r²SCAN bulk modulus, GPa": 311, "supercell": "128 sites, at least 12.68 Å from their images", "formation energy, eV per atom": {"r²SCAN": -0.69, "PBEsol": -0.63, "RPBE": -0.61, "optB86b-vdW": -0.65}, "r²SCAN mean Bader charges, e": {"Nb": 1.85, "C": -1.85}}, "values": {"migration barrier, eV": {"r²SCAN": 3.15, "PBEsol": 3.06, "RPBE": 2.88, "optB86b-vdW": 3.1}, "binding energy of the lowest pair, eV": {"r²SCAN": -0.01, "PBEsol": 0.01, "RPBE": 0.02, "optB86b-vdW": 0.01}, "activation energy at a fixed concentration of vacancies, eV": {"r²SCAN": 3.15, "PBEsol": 3.05, "RPBE": 2.85, "optB86b-vdW": 3.09}, "r²SCAN binding energy of a pair 5.49 Å apart, eV": -0.01, "the path's highest hop that moves the guest": {"in which": "the guest moves 2.97 Å", "its top over the lowest pair, eV": {"r²SCAN": 2.51, "PBEsol": 2.59, "RPBE": 2.34, "optB86b-vdW": 2.63}}, "directions": "That barrier is for travel in all three dimensions."}, "rates": {"about": "Each is log₁₀ of a rate in s⁻¹, as ν exp(−E/kT) with that functional's energy. ν is 10 THz, the frequency in a sine-shaped well of the limiting hop's r²SCAN height, length and mass. That leaves out the entropy and the number of equivalent hops, which can add two or more decades, and an error of 0.1 eV is 0.75 decades at 400 °C.", "one pair's passages over the highest saddle": {"100 °C": {"r²SCAN": -29.5, "PBEsol": -28.3, "RPBE": -25.8, "optB86b-vdW": -28.9}, "400 °C": {"r²SCAN": -10.5, "PBEsol": -9.9, "RPBE": -8.5, "optB86b-vdW": -10.2}, "800 °C": {"r²SCAN": -1.8, "PBEsol": -1.4, "RPBE": -0.5, "optB86b-vdW": -1.6}}}, "the lowest form, in r²SCAN": {"form": "The guest is on a site of C, 0.01 Å from its centre. Empty site: C (5.5 Å from the guest).", "guest's nearest atoms' distances, Å": {"Nb": [2.49, 2.49, 2.5, 2.5, 2.5, 2.5], "C": [3.18, 3.18, 3.18, 3.19, 3.19, 3.19, 3.19, 3.19, 3.19, 3.19, 3.2, 3.2]}, "guest's Bader charge, e": -1.27, "guest's Bader volume, Å³": 18.5, "guest's moment, μB": 0.0, "relaxation volume, Å³": 14.5, "atoms around the guest (x y z from it, Å)": "Nb -2.49 0.01 -0.01; Nb 0.01 -2.49 -0.01; Nb 0.02 0.02 -2.50; Nb 0.00 2.50 0.00; Nb 2.50 0.00 0.00; Nb 0.04 0.04 2.50; C -2.24 0.01 2.25; C 0.01 -2.24 2.25; C -2.25 -2.25 -0.01; C -2.25 2.26 0.00; C -2.25 0.00 -2.26; C 0.00 -2.25 -2.26; C 2.26 -2.25 0.00; C 2.26 2.26 0.00; C 0.00 2.26 -2.26; C 2.26 0.00 -2.25; C 0.02 2.26 2.26; C 2.26 0.02 2.26"}, "the highest saddle, in r²SCAN": {"on a hop in which": "an atom of C moves 3.16 Å", "that atom's nearest atoms' distances, Å": {"Nb": [2.03, 2.04, 2.16, 2.52], "Pt": [2.06], "C": [2.41]}, "guest's nearest atoms' distances, Å": {"C": [2.06], "Nb": [2.47, 2.48, 2.49, 2.5, 2.53, 2.54]}, "guest's Bader charge, e": -1.09, "guest's Bader volume, Å³": 17.6, "guest's moment, μB": 0.0, "relaxation volume, Å³": 19.5, "atoms around the guest (x y z from it, Å)": "C 0.83 1.41 1.24; Nb 0.00 -0.04 -2.47; Nb -2.48 -0.04 0.02; Nb 2.49 -0.08 0.07; Nb -0.03 -2.50 -0.01; Nb -0.01 -0.10 2.53; Nb -0.15 2.53 -0.15; C 2.25 -0.01 -2.21; C -2.24 -0.02 2.27; C 2.26 -2.25 0.02; C -2.26 -0.03 -2.25; C -2.26 2.25 0.00; C -0.01 2.25 -2.27; C 0.00 -2.28 -2.25; C -2.26 -2.28 0.01; C 0.00 -2.27 2.27; C 2.34 -0.12 2.34"}, "path": {"about": "Energies here are r²SCAN's with the quicker settings, over form A, which is the lowest with the final ones. These hops can be repeated without end, and each round advances the guest by 1.58 Å along [1 1 0] on average.", "forms": {"A": {"energy, eV": 0.0, "form": "The guest is on a site of C, 0.01 Å from its centre. Empty site: C (5.5 Å from the guest)."}, "B": {"energy, eV": 0.47, "form": "The guest is on a site of C, 0.1 Å from its centre. Empty site: C (3.1 Å from the guest)."}}, "hops": [{"from": "B", "to": "B", "in which": "an atom of C moves 3.16 Å", "top, eV": 3.16}, {"from": "B", "to": "B", "in which": "the guest moves 2.97 Å", "top, eV": 2.52}]}, "notes_on_the_results": {"doubts": ["In PBEsol and RPBE, unlike r²SCAN, this ideal crystal would gain by forming vacancies or its elements at any chemical potentials, so they have no values at the limits. In PBEsol that may come only from a slight distortion of the perfect supercell."]}, "run_times": ["r²SCAN relaxation of the perfect supercell, in our DFT code (128 atoms): 99 s on 16 vCPUs (AMD EPYC).", "r²SCAN single points at the full cutoff, on the fine mesh with a search for lower electronic states, and on the coarse mesh, in our DFT code, 6 runs (127 to 128 atoms): 34 to 46 s each on one H100.", "single points in PBEsol, RPBE, optB86b-vdW, in our DFT code, 4 runs (127 to 128 atoms): 12 to 21 s each on one H100.", "relaxations of a reference crystal or molecule in each functional, in our DFT code, 8 runs (1 to 8 atoms): 7 to 19 s each on 8 vCPUs (AMD EPYC, AMD EPYC 9755).", "a search for forms and paths with the learned potential PET-OMat-S 1.0, which only proposes structures (127 atoms): 907 s on 8 vCPUs (Intel Xeon).", "a stretch of the search for the lowest path, which is many r²SCAN relaxations and elastic bands, in our DFT code (127 atoms): 76 s on one H100.", "a search for single sites' forms with the learned potential PET-OMat-S 1.0, which only proposes structures, 2 runs (127 to 128 atoms): 54 to 370 s each on 4 vCPUs (AMD EPYC, Intel Xeon).", "r²SCAN relaxations of one site, in our DFT code, 2 runs (127 to 128 atoms): 92 to 132 s each on 8 vCPUs (AMD EPYC, AMD EPYC 9755)."]}